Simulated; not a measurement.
{"formula": "AgScO2", "space_group": "P6_3/mmc", "property": "phonon spectrum", "method": {"name": "harmonic phonons by finite displacements in r²SCAN", "program": "The DFT code for the forces and phonopy 4.13 for the interpolation, with our own scripts for the force constants and sums", "known_error": "In our tests of r²SCAN on insulators without moments, the highest optical frequency at Γ, without any longitudinal shift, was typically 1.3% from the measured one (91 crystals) and the entropy at 298 K 1.2% (62), with nine in ten within about 6 and 4%, but one soft polar mode was 30% too low."}, "notes": ["The force constants are from frozen waves at 8 distinct wavevectors, on a superlattice that is at least 11 Å across.", "The LO–TO splitting is from Born charges and ε∞ found by perturbation theory with r²SCAN.", "The optical frequencies at Γ are without the shift of the longitudinal modes.", "The sums over the modes are given whether or not the crystal survives to each temperature, and leave out anharmonicity and thermal expansion.", "An instability between the calculated wavevectors could be missed, as could a weak one to a uniform strain.", "The Debye temperature is that of a Debye spectrum with the same mean frequency, and can lie far from the usual one, which rests on the sound waves.", "The dispersion's lines are in the reciprocal axes of the conventional cell, and run from Γ up to the wave that doubles the primitive cell. A point with * is interpolated, which is least sure for the lowest branches, and can make a real mode imaginary. At ζ = 0 the longitudinal modes have their shift for that direction.", "The remaining notes are on the crystal's structure and ground state.", "r²SCAN puts Cu's and Ag's filled d levels too high, so such a compound's gap is typically 0.8 to 1.5 eV too narrow, and can close."], "values": {"has_imaginary_modes": false, "highest_frequency_cm-1": 689, "optical_frequencies_at_gamma_cm-1": [36, 36, 62, 62, 93, 93, 177, 238, 310, 334, 334, 345, 345, 389, 389, 399, 399, 540, 640, 664, 674], "highest_longitudinal_frequency_at_gamma_cm-1": 689, "frequencies_at_zone_boundary_cm-1": {"A": [20, 20, 20, 20, 81, 81, 81, 81, 105, 105, 286, 286, 339, 339, 339, 339, 394, 394, 394, 394, 650, 650, 684, 684], "M": [66, 66, 70, 75, 118, 158, 159, 184, 211, 213, 361, 365, 367, 368, 374, 379, 441, 451, 465, 481, 528, 563, 565, 583], "L": [66, 66, 72, 72, 134, 134, 177, 177, 212, 212, 364, 364, 365, 365, 377, 377, 446, 446, 473, 473, 541, 541, 579, 579]}, "dispersion_cm-1": {"(ζ, 0, 0)": {"ζ = 0": [0, 0, 0, 36, 36, 62, 62, 93, 93, 177, 238, 310, 334, 334, 345, 389, 389, 399, 399, 540, 551, 640, 664, 674], "ζ = 1/8*": [23, 45, 57, 63, 63, 89, 114, 127, 155, 185, 230, 298, 336, 346, 384, 389, 396, 399, 415, 540, 547, 612, 631, 664], "ζ = 1/4*": [59, 60, 64, 66, 68, 153, 158, 163, 210, 262, 268, 274, 344, 354, 379, 385, 387, 396, 485, 524, 543, 549, 612, 639], "ζ = 3/8*": [64, 66, 69, 73, 97, 158, 179, 196, 200, 215, 351, 353, 355, 367, 375, 386, 395, 402, 492, 497, 529, 552, 586, 607], "ζ = 1/2": [66, 66, 70, 75, 118, 158, 159, 184, 211, 213, 361, 365, 367, 368, 374, 379, 441, 451, 465, 481, 528, 563, 565, 583]}, "(ζ, ζ, 0)": {"ζ = 0": [0, 0, 0, 36, 36, 62, 62, 93, 93, 177, 238, 310, 334, 334, 345, 389, 389, 399, 399, 540, 551, 640, 664, 674], "ζ = 1/6": [61, 65, 67, 70, 71, 157, 185, 187, 206, 248, 293, 296, 355, 365, 374, 378, 384, 396, 496, 524, 530, 543, 603, 629], "ζ = 1/4*": [64, 68, 70, 72, 112, 154, 159, 187, 273, 275, 360, 368, 369, 372, 378, 381, 391, 402, 501, 504, 512, 550, 562, 587], "ζ = 1/3": [64, 71, 71, 71, 138, 142, 152, 152, 351, 351, 352, 353, 353, 366, 393, 393, 397, 397, 509, 516, 516, 516, 556, 556], "ζ = 1/2": [66, 66, 70, 75, 118, 158, 159, 184, 211, 213, 361, 365, 367, 368, 374, 379, 441, 451, 465, 481, 528, 563, 565, 583]}, "(0, 0, ζ)": {"ζ = 0": [0, 0, 0, 36, 36, 62, 62, 93, 93, 177, 238, 312, 334, 334, 345, 345, 389, 389, 399, 399, 640, 664, 674, 689], "ζ = 1/8*": [5, 5, 27, 34, 34, 64, 64, 92, 92, 169, 244, 311, 334, 334, 344, 344, 389, 389, 399, 399, 641, 662, 676, 689], "ζ = 1/4*": [10, 10, 30, 30, 53, 69, 69, 90, 90, 151, 258, 305, 335, 335, 343, 343, 391, 391, 398, 398, 643, 658, 679, 688], "ζ = 3/8*": [15, 15, 25, 25, 75, 75, 80, 86, 86, 129, 272, 297, 337, 337, 341, 341, 392, 392, 396, 396, 646, 654, 682, 686], "ζ = 1/2": [20, 20, 20, 20, 81, 81, 81, 81, 105, 105, 286, 286, 339, 339, 339, 339, 394, 394, 394, 394, 650, 650, 684, 684]}}, "density_of_states": {"bin_width_cm-1": 40, "percent_of_modes": [0, 17, 3, 7, 6, 5, 3, 2, 8, 20, 3, 1, 7, 8, 5, 3, 1, 0]}, "mean_frequency_cm-1": 313, "mean_frequency_by_element_cm-1": {"Ag": 108, "Sc": 274, "O": 435}, "debye_temperature_of_the_mean_frequency_K": 601, "widest_gap_cm-1": 0, "zero_point_energy_meV_per_atom": 58.2, "vibrational_free_energy_meV_per_atom": {"50 K": 58, "100 K": 55, "200 K": 43, "298 K": 23, "600 K": -76, "1000 K": -265}, "vibrational_entropy_J_per_K_mol_atoms": {"50 K": 2.7, "100 K": 7.3, "200 K": 16.0, "298 K": 23.3, "600 K": 38.8, "1000 K": 51.0}, "isochoric_heat_capacity_J_per_K_mol_atoms": {"50 K": 4.6, "100 K": 9.1, "200 K": 16.3, "298 K": 20.0, "600 K": 23.5, "1000 K": 24.4}, "isochoric_specific_heat_at_298_K_J_per_g_K": 0.433, "mean_on_site_force_constant_N_per_m": {"Ag": 129, "Sc": 238, "O": 192}, "rms_displacement_along_one_axis_at_298_K_Å": {"Ag": 0.111, "Sc": 0.075, "O": 0.078}, "rms_displacement_along_one_axis_at_0_K_Å": {"Ag": 0.044, "Sc": 0.042, "O": 0.053}, "rms_displacement_by_axis_at_298_K_Å": {"Ag": {"c": 0.071, "perpendicular to c": 0.126}, "Sc": {"c": 0.09, "perpendicular to c": 0.066}, "O": {"c": 0.076, "perpendicular to c": 0.08}}}, "structure": {"cell": {"a": 3.204, "c": 12.401}, "sites": [["Ag", "2c", "1/3", "2/3", 0.25], ["Sc", "2a", 0, 0, 0], ["O", "4f", "1/3", "2/3", 0.0826]], "relaxed_in": "r²SCAN", "starting_structure": "a calculated one from the Materials Project"}, "ground_state": {"method": "r²SCAN", "program": "dft", "energy_above_hull_meV_per_atom": 0, "magnetic_order": "none"}, "notes_on_the_results": {"notes": ["The zone's boundary is listed only where a wave doubles the cell. The softest mode there has 46% of its kinetic energy on Ag, 32% on Sc and 22% on O, and moves the atoms mostly perpendicular to c.", "The spectrum has no gap wider than 6 cm⁻¹."]}, "run_times": {"this_property": ["r²SCAN single point (8 atoms, 432 k-points): 11 s on 4 vCPUs (Intel Xeon).", "r²SCAN single point, 30 runs: from 13 s (16 atoms, 216 k-points) to 6.3 min (48 atoms, 72 k-points) on 16 vCPUs, summing to 35 min.", "r²SCAN DFPT permittivity and Born charges with their ground state (8 atoms, 98 k-points, further k-points of its own for the field's response): 13 s on 4 vCPUs (Intel Xeon).", "phonopy, phonon spectrum and thermal properties from given force constants (8 atoms): 2 s on 4 vCPUs (AMD EPYC).", "phonopy, phonon density of states from given force constants (8 atoms): 2 s on 4 vCPUs (AMD EPYC).", "phonopy, phonon dispersion from given force constants (8 atoms): 2 s on 4 vCPUs (AMD EPYC).", "Together these used 9.5 vCPU-hours."]}}